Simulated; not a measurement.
{"formula": "LiTa3O8", "space_group": "C2/c", "property": "point defect", "of": {"defect": "Ta vacancy", "site": ["Ta", "8f", 0.2406, 0.0868, 0.7463]}, "method": {"name": "r²SCAN supercell at one k-point, searched from several starting structures in PBEsol, corrected for its size, and set against HSE06's band edges", "program": "VASP 6.6.1, with our DFT code for the band edges and the permittivity, and pydefect 0.10.1 for the correction"}, "notes": ["The band edges are HSE06's, by our DFT code, 4.9 eV apart. Aligned by the mean electrostatic potential, HSE06's valence-band top lies 0.70 eV below r²SCAN's, and its conduction-band bottom 0.33 eV above r²SCAN's, whose gap is 3.91 eV with the supercell's settings. These values leave out spin–orbit coupling, which narrows the ground state's gap by 0.03 eV. Unless it is said below, a deep level stays put while those edges move, so its depth changes by that edge's shift.", "Each charge's spin was chosen at a k-point that splits degenerate levels, and in PBEsol unless another came close there, so a higher one may be the true one. Only the nearest neighbours are listed, so longer bonds may be left out.", "The remaining notes are on the crystal's structure and ground state.", "In a wide-gap oxide of Ti, V, Nb, Ta, Mo or W, the gap in r²SCAN is typically 0 to 15% below the measured edge of absorption, by our tests."], "caution": "Some of these results are doubtful; see the notes after them.", "values": {"stable_charges": null, "transition_levels": null, "formation_energy_with_fermi_level_at_valence_band_top_eV": null, "formation_energy_with_fermi_level_in_mid_gap_eV": null}, "structure": {"cell": {"a": 9.429, "b": 11.566, "c": 5.045, "beta": 90.94}, "sites": [["Li", "4e", 0, 0.1572, 0.25], ["Ta", "4e", 0, 0.6692, 0.25], ["Ta", "8f", 0.2406, 0.0868, 0.7463], ["O", "8f", 0.1166, 0.3219, 0.0754], ["O", "8f", 0.1167, 0.1969, 0.6048], ["O", "8f", 0.1325, 0.4365, 0.5817], ["O", "8f", 0.1461, 0.0491, 0.064]], "relaxed_in": "r²SCAN", "starting_structure": "a measured one from the Crystallography Open Database"}, "ground_state": {"method": "r²SCAN", "program": "our DFT code", "energy_above_hull_meV_per_atom": 0, "magnetic_order": "none"}, "notes_on_the_results": {"notes": ["Charges from +3 to −5 were calculated, in a supercell of 96 atoms whose images lie 10.1 Å apart. There, at one mean-value k-point, away from Γ, VASP relaxed 93 defect structures with PBEsol, and then, with r²SCAN, the best at each charge that the defect held. A relaxation stops, often at its first step in the second functional, once it is predicted to gain under 4 meV more in the first or 8 meV in the second, and that gain is counted. One that runs out of steps may have up to 50 meV left. The size correction (after Kumagai and Oba) uses a static permittivity of 24 to 30 by axis. Of two sites it is on the one that is lowest at a charge of −5, by 0.65 eV in PBEsol. Its other charges were started only there, and on another site its levels may differ.", "The defect's levels aren't settled, since at a charge of +3 a run didn't finish or didn't settle.", "The study goes on without counting those runs of the defect, so none of the numbers below is settled. As the Fermi level rises through the gap, the defect's charge goes from +3 to +2, then 0, then −1, then −5. (+3/+2) lies 0.95 eV above the valence-band top and 3.99 eV below the conduction-band bottom. (+2/0) lies 1.31 eV above the valence-band top and 3.63 eV below the conduction-band bottom. It takes more than one electron at once (negative U), and there the charge +1 lies 0.20 eV higher. (0/−1) lies 2.00 eV above the valence-band top and 2.94 eV below the conduction-band bottom. (−1/−5) lies 2.32 eV above the valence-band top and 2.62 eV below the conduction-band bottom. It takes more than one electron at once (negative U), and there the charge −2 lies 0.01 eV higher, −3 lies 0.17 eV higher and −4 lies 0.24 eV higher with its hole self-trapped (and its self-interaction taken out).", "At a charge of −5, its 5 nearest O (at first 1.86 to 2.08 Å away) move about 0.2 Å outwards. At a charge of −1, with two unpaired electrons and 90% of the atoms' spin on two O, one O atom nearby moves 1.7 Å, into the empty site, and then has 1 O at 1.23 Å. At a charge of 0, with one unpaired electron and 80% of the atoms' spin on two O, one O atom nearby moves 1.9 Å, into the empty site, and then has 2 O at 1.33 to 1.38 Å. At a charge of +2, with one unpaired electron and 95% of the atoms' spin on three O, one O atom nearby moves 2.8 Å, into the empty site, and then has 2 O at 1.33 to 1.40 Å, while one other O atom moves 1.5 Å away from the site, and 5 atoms have between them formed 3 O–O bonds of 1.33 to 1.46 Å. At a charge of +3, with two unpaired electrons and 87% of the atoms' spin on four O, one O atom nearby moves 2.3 Å, into the empty site, and then has 1 O at 1.39 Å, while one other O atom moves 1.6 Å, and 5 atoms have between them formed 3 O–O bonds of 1.31 to 1.39 Å.", "Formation energy, not settled: 5.29 eV with the Fermi level in mid-gap (2.80 eV at the valence-band top and −7.06 eV at the conduction-band bottom), under the conditions of growth that favour the defect most, with a chemical potential, counted from the element at 0 K, of −8.12 eV for Ta, in equilibrium with O₂ gas at 1000 K and 1 bar and solid LiTaO₃ from the Materials Project. Under the conditions that favour it least, it costs 7.73 eV more. Where the energy is below zero, the defect would form until it had moved the Fermi level.", "At a charge of −1 the defect can capture an electron from the conduction-band bottom, which frees 2.61 eV. Its luminescence isn't settled, since its levels aren't, so these numbers are only for information. The atoms then move, by 6.8 amu^½ Å in mass-weighted distance, and give 1.87 eV to phonons, so the emission peaks at 0.74 eV. Of that relaxation, 0.29 eV is the correction for the cell's size, mostly for the ions' polarisation beyond it. The motion and its forces are only those within the cell. By the forces that set off that motion, the phonons' mean energy is 76 meV, and so the Huang–Rhys factor is 25. That makes the band 0.89 eV wide at half its height in the cold, and 0.94 eV at 300 K. The two states' parabolas cross 0.07 eV up, which is the classical barrier to capture without light. Any error in HSE06's gap passes into these energies. This capture is at the level (−1/−2), 2.33 eV above the valence-band top and 2.61 eV below the conduction-band bottom. That isn't among the levels above, since the state at a charge of −2 misses being stable by 0.01 eV where it comes nearest. In that state, with one unpaired electron and 92% of the atoms' spin on two O, its 5 nearest O (at first 1.86 to 2.08 Å away) move by up to 0.2 Å outwards and 0.3 Å inwards, and two O have formed a bond of 1.33 Å.", "At a charge of +3 at least one starting structure didn't settle, or rearranged the whole cell, and is left out. At a charge of −3 or above, the vacancy's holes can bond the anions around it in many ways. So further starting structures brought those anions together, or moved one towards the empty site. The most promising new structures, if any, were also relaxed in r²SCAN, and count where it finds them clearly lower. A still lower one isn't ruled out. At a charge of −5 the correction for the cell's size is 2.3 eV. It takes the charge as a point, and hasn't been tested here at so high a charge, so what rests on that state is less sure than usual.", "The remaining notes are on the crystal's structure and ground state.", "The crystal's relaxation moved far from the starting structure."], "on_the_method": {"known_error": "This sort of defect wasn't checked systematically, but donors' levels deeper than 0.1 eV were 0.4 eV from measured ones on average, and anion vacancies' 0.6 eV; formation energies were 0.5 eV off for Schottky and Frenkel pairs, nearly all in halides, and a like calculation of neutral oxygen vacancies was 0.8 eV off."}}, "run_times": {"this_property": ["Our DFT code, r²SCAN single point (24 atoms, 36 k-points): 11 s on 4 vCPUs (AMD EPYC).", "Our DFT code, HSE06 single point with band energies (24 atoms, 24 k-points, bands at 3 k-points): 90 s on 16 vCPUs (AMD EPYC).", "Our DFT code, r²SCAN single point with band energies (24 atoms, 90 k-points, bands at 4 k-points): 9 s on 16 vCPUs (AMD EPYC).", "Our DFT code, r²SCAN DFPT Γ-point phonons, permittivity and Born charges with their ground state (24 atoms, 36 k-points, further k-points of its own for the field's response): 46 s on 16 vCPUs (AMD EPYC).", "pydefect, finite-size charge corrections, 116 runs: 2 to 5 s each on 4 vCPUs, summing to 5.0 min.", "Its runs, timed or not, include those on the perfect crystal, and any on an element, but not those behind its hull of competing phases."]}}